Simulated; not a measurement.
{"formula": "RbPdScCl6", "space_group": "P312", "property": "refractive index and optical absorption", "method": {"name": "r²SCAN+rVV10 by independent particles, moved to HSE06's gap, without excitons, local fields, phonons or spin–orbit coupling", "program": "dft", "known_error": "We have no test on magnets, and in our tests on 54 other crystals with direct gaps over 1.2 eV, it missed the refractive index measured below the gap by 3% on average."}, "notes": ["In a magnet one shift for all transitions is crude, and those within an ion's own shell, which colour many such crystals, are missing.", "The onsets share the error of HSE06's gap. In our one test on a magnet of a 4d or 5d metal HSE06's gap was about 2 eV wider than the measured one, and in 44 magnetic insulators of 3d metals it missed by 0.7 eV on average.", "Coordinates of k are in the reciprocal axes of the conventional cell.", "The remaining notes are on the crystal's structure and ground state.", "Without a U, the gap in r²SCAN+rVV10 of a compound with moments on an open d shell can be several times too narrow.", "r²SCAN+rVV10 can choose the wrong magnetic order, or give one to a crystal that really has none."], "caution": "The crystal's structure or ground state is in some doubt; see the notes after the results.", "structure": {"cell": {"a": 6.442, "c": 7.317}, "sites": [["Rb", "1a", 0, 0, 0], ["Pd", "1d", "1/3", "2/3", 0.5], ["Sc", "1f", "2/3", "1/3", 0.5], ["Cl", "6l", 0.3659, 0.0037, 0.6963]], "relaxed_in": "r²SCAN+rVV10", "starting_structure": "a calculated one from the Alexandria database"}, "values": {"refractive_index_at_long_wavelengths": 1.78, "electronic_permittivity": 3.16, "refractive_index_at_589_nm": 1.83, "refractive_index_at_589_nm_by_polarisation": {"across c": 1.85, "along c": 1.79}, "birefringence_at_long_wavelengths": 0.043, "birefringence_at_589_nm": 0.056, "abbe_number": 19, "onset_of_direct_absorption_at_1_per_μm_eV": 3.52, "onset_above_band_gap_eV": 0.88, "onset_of_direct_absorption_at_10_per_μm_eV": 3.64, "direct_absorption_at_589_nm_per_μm": 0, "efficiency_of_an_ideal_solar_cell_0.5_μm_thick_by_direct_absorption_percent": 0.8}, "ground_state": {"method": "r²SCAN+rVV10", "program": "dft", "energy_above_hull_meV_per_atom": 62, "magnetic_order": "ferromagnetic", "kind_of_order_is_decided_in_this_method": false}, "notes_on_the_results": {"notes": ["Every transition is moved up by 1.28 eV, which makes the least direct gap 3.49 eV, as in HSE06. The band gap in HSE06 is 2.65 eV, and without a phonon or the flip of a spin nothing is absorbed between the two.", "The transition across r²SCAN+rVV10's least direct gap, at a point near k = (0.66, −0.33, 0.13), is weak: its Kane energy 2|p|²/m is 0.03 eV, as a mean over polarisations (0.00 across c and 0.09 along c). No transition at that point up to 3.0 eV higher has a mean Kane energy of 1 eV.", "The polarisations' onsets lie close together: their spread, from where one reaches 1 per μm to where all do, is 0.07 eV.", "Up to 10 eV, the mean ε₂, smoothed by 0.1 eV, has 5 peaks, of which the lowest in energy and the most prominent are 0.80 at 3.7 eV, 2.8 at 4.5 eV, 3.0 at 6.3 eV and 3.1 at 8.1 eV.", "Sunlight (AM1.5G) offers 4.5 mA/cm² above the band gap of 2.65 eV, of which a film 500 nm thick on a mirror, with no reflection at its front, absorbs 0.4 by direct transitions. With only the radiative loss of a perfect absorber with that gap, a film's efficiency would be 0.8%.", "The remaining notes are on the crystal's structure and ground state.", "The magnetic order is undecided, since the lowest states are too close to rank with confidence."]}, "run_times": {"this_property": ["HSE06 single point with band energies (9 atoms, 48 k-points, bands at 6 k-points, spin-polarised): 90 s on 16 vCPUs (Intel Xeon).", "r²SCAN+rVV10 single point with independent-particle optics (9 atoms, 192 k-points, 98 bands, k·p interpolation between the k-points, spin-polarised): 64 s on 16 vCPUs (Intel Xeon).", "r²SCAN+rVV10 single point with independent-particle optics (9 atoms, 192 k-points, 1 k-point for the optics, 28 empty bands, spin-polarised): 43 s on 16 vCPUs (Intel Xeon).", "Together these used 53 vCPU-minutes."]}}